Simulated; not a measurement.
{"formula": "CdSb2", "space_group": "I4_122", "property": "shifts of the vibrations at Γ with pressure", "method": {"name": "harmonic modes at Γ, from force constants by displacements in r²SCAN+rVV10, in cells with 1% less and more volume, with the shape and atoms relaxed", "program": "The DFT code, with our own scripts for the modes and their slopes", "known_error": "In our tests on 14 insulators without moments, half of 62 measured slopes, all under 10 cm⁻¹ per GPa, were met within 0.4, and nine in ten within 1.1."}, "notes": ["A Grüneisen parameter is −d ln ν/d ln V, and a slope is that times the frequency over the bulk modulus, both at zero pressure and 0 K.", "Under 50 cm⁻¹ neither a Grüneisen parameter nor a slope counts as a value, since a small error in the forces can change them much.", "In our tests, two codes' Grüneisen parameters differed by up to 0.15 for lines above 170 cm⁻¹, and mostly by up to 0.4 for those from 90 to 150, and none under 90 was compared. For a line near 90 cm⁻¹ that pressure softens fast, they were −5.9 and −4.4.", "Polar modes are taken at their transverse frequencies.", "The values leave out spin–orbit coupling."], "caution": "The crystal's structure or ground state is in some doubt; see the notes after the results.", "values": {"highest_mode_slope_cm-1_per_GPa": 2.7, "highest_mode_gruneisen_parameter": 0.54, "least_gruneisen_parameter_of_modes_from_50_cm-1": -0.9, "modes": [{"frequency_cm-1": 37, "symmetry": "E", "allowed_in": "Raman and infrared", "gruneisen_parameter": null, "slope_cm-1_per_GPa": null, "kinetic_energy_and_motion": "Cd 57%, Sb 43%"}, {"frequency_cm-1": 56, "symmetry": "A2", "allowed_in": "infrared", "gruneisen_parameter": 0.0, "slope_cm-1_per_GPa": 0.0, "kinetic_energy_and_motion": "Sb 76%, Cd 24%"}, {"frequency_cm-1": 71, "symmetry": "B1", "allowed_in": "Raman", "gruneisen_parameter": -0.9, "slope_cm-1_per_GPa": -1.7, "kinetic_energy_and_motion": "Sb 96%"}, {"frequency_cm-1": 96, "symmetry": "E", "allowed_in": "Raman and infrared", "gruneisen_parameter": 1.2, "slope_cm-1_per_GPa": 3.3, "kinetic_energy_and_motion": "Cd 86%"}, {"frequency_cm-1": 111, "symmetry": "B1", "allowed_in": "Raman", "gruneisen_parameter": 1.9, "slope_cm-1_per_GPa": 5.9, "kinetic_energy_and_motion": "Cd 96%; stretches Cd–Sb"}, {"frequency_cm-1": 127, "symmetry": "B2", "allowed_in": "Raman", "gruneisen_parameter": 1.2, "slope_cm-1_per_GPa": 4.2, "kinetic_energy_and_motion": "Sb 100%; stretches Cd–Sb"}, {"frequency_cm-1": 136, "symmetry": "E", "allowed_in": "Raman and infrared", "gruneisen_parameter": 1.4, "slope_cm-1_per_GPa": 5.4, "kinetic_energy_and_motion": "Sb 79%, Cd 21%; stretches Cd–Sb"}, {"frequency_cm-1": 148, "symmetry": "A2", "allowed_in": "infrared", "gruneisen_parameter": 2.5, "slope_cm-1_per_GPa": 10.4, "kinetic_energy_and_motion": "Sb 56%, Cd 44%; stretches Cd–Sb"}, {"frequency_cm-1": 149, "symmetry": "A1", "allowed_in": "Raman", "gruneisen_parameter": 0.0, "slope_cm-1_per_GPa": 0.1, "kinetic_energy_and_motion": "Sb 100%; stretches Sb–Sb"}, {"frequency_cm-1": 166, "symmetry": "E", "allowed_in": "Raman and infrared", "gruneisen_parameter": 0.5, "slope_cm-1_per_GPa": 2.1, "kinetic_energy_and_motion": "Sb 96%; stretches Sb–Sb"}, {"frequency_cm-1": 179, "symmetry": "B2", "allowed_in": "Raman", "gruneisen_parameter": 0.54, "slope_cm-1_per_GPa": 2.7, "kinetic_energy_and_motion": "Sb 100%; stretches Sb–Sb"}], "bulk_modulus_GPa": 36, "percent_change_of_axes_for_1_percent_of_volume": {"a": 0.4, "c": 0.19}}, "structure": {"cell": {"a": 8.652, "c": 5.04}, "sites": [["Cd", "4a", 0, 0, 0], ["Sb", "8f", 0.4569, 0.25, 0.125]], "relaxed_in": "r²SCAN+rVV10", "starting_structure": "a calculated one from the Alexandria database"}, "ground_state": {"method": "r²SCAN+rVV10", "program": "dft", "energy_above_hull_meV_per_atom": 20, "magnetic_order": "none"}, "notes_on_the_results": {"notes": ["A separate calculation of its harmonic spectrum, by frozen waves, found no imaginary mode at its own wavevectors.", "The remaining notes are on the crystal's structure and ground state.", "In r²SCAN+rVV10, a gap as narrow as this crystal's is often half the real one, or less."]}, "run_times": {"this_property": ["r²SCAN+rVV10 relaxation in a fixed cell, 5 runs (6 atoms, 180 k-points): from 8 s (1 step) to 23 s (4 steps) on 4 vCPUs (AMD EPYC), summing to 81 s.", "r²SCAN+rVV10 finite-difference Γ-point phonons with their ground state, 4 runs (6 atoms): from 32 s (180 k-points) to 1.9 min (864 k-points) on 16 vCPUs (AMD EPYC), summing to 5.7 min.", "Together these used 97 vCPU-minutes."]}}